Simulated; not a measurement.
{"formula": "SrMgSbF", "space_group": "P4/nmm", "property": "point defect", "of": {"defect": "Sr vacancy"}, "method": {"name": "DD-RSH-CAM supercell at one k-point, with the atoms held where r²SCAN left them after a search in PBEsol, and corrected for its size", "program": "VASP 6.6.1, with our DFT code for the band gap and the permittivities, and pydefect 0.10.1 for the correction"}, "notes": ["Charges from +2 to −2 were calculated, in a supercell of 48 atoms whose images lie 10.0 Å apart. There, at one mean-value k-point, away from Γ, VASP relaxed nine defect structures with PBEsol, and then, with r²SCAN, the best at each charge that the defect held. A relaxation stops, often at its first step in the second functional, once it is predicted to gain under 4 meV more in the first or 8 meV in the second, and that gain is counted. One that runs out of steps may have up to 50 meV left. The size correction (after Kumagai and Oba) uses a static permittivity of 14.8 to 15.7 by axis.", "At a charge of 0 or above, the vacancy's holes can bond the anions around it in many ways. So further starting structures brought those anions together, or moved one towards the empty site. The most promising new structures, if any, were also relaxed in r²SCAN, and count where it finds them clearly lower. A still lower one isn't ruled out.", "A shallow level's depth isn't the hybrid's own, since the model takes its mass and permittivity from the study in r²SCAN. In our tests on seven alkali halides, DD-RSH-CAM's gap was within 0.45 eV of the measured one in five, and 0.8 and 1.3 eV too wide in the two fluorides. So this gap may be too wide, and levels may lie nearer one edge or both than is given.", "The remaining notes are on the crystal's structure and ground state.", "The gap in r²SCAN is typically 20 to 30% too narrow, by our tests.", "With spin–orbit coupling a gap in r²SCAN is usually too narrow, so it needn't be nearer the real one than the gap without."], "caution": "Some of these results are doubtful; see the notes after them.", "values": {"host_band_gap_eV": 1.98, "stable_charges": [0, -1, -2], "transition_levels": [{"charges": "0/-1", "above_valence_band_eV": 0.03, "below_conduction_band_eV": 1.94, "kind": "shallow acceptor"}, {"charges": "-1/-2", "above_valence_band_eV": 0.13, "below_conduction_band_eV": 1.85, "kind": "shallow acceptor"}]}, "structure": {"origin_choice": 2, "cell": {"a": 4.467, "c": 9.442}, "sites": [["Sr", "2c", 0.25, 0.25, 0.3725], ["Mg", "2a", 0.75, 0.25, 0], ["Sb", "2c", 0.25, 0.25, 0.8121], ["F", "2b", 0.75, 0.25, 0.5]], "relaxed_in": "r²SCAN", "starting_structure": "a calculated one from the Alexandria database"}, "ground_state": {"method": "r²SCAN", "program": "our DFT code", "energy_above_hull_meV_per_atom": 24, "magnetic_order": "none"}, "notes_on_the_results": {"notes": ["VASP then ran DD-RSH-CAM on two of the defect's structures and on the perfect cell, with the atoms held. Those are the states that were stable in r²SCAN or might become so, and the hybrid hasn't tested any other charge. The valence-band top is the perfect cell's highest level, moved by r²SCAN's step from its k-point to the true top, and the gap of 2.0 eV is DD-RSH-CAM's by our DFT code. These values leave out spin–orbit coupling, which narrows the ground state's gap by 0.17 eV. DD-RSH-CAM's share of exact exchange falls from 100% at short range to 16% at long range, which is the inverse of the crystal's electronic permittivity, and is half way between at 0.4 Å.", "As the Fermi level rises through the gap, the defect's charge goes from 0 to −1, then −2. (0/−1) is shallow: no deeper state of its hole was found, and a hydrogen-like model with a calculated band mass of 0.55 free-electron masses binds it by roughly 0.033 eV. (−1/−2) is shallow: no deeper state of its hole was found, and a hydrogen-like model with a calculated band mass of 0.55 free-electron masses binds it by roughly 0.13 eV. No positive state was found to be stable in the gap.", "Counting from the valence-band top, the study from r²SCAN's energies, in HSE06's gap of 1.7 eV, has (0/−1) shallow, about 0.033 eV from the valence-band top by a hydrogen-like model; (−1/−2) shallow, about 0.13 eV from the valence-band top by a hydrogen-like model.", "At a charge of −2, its 4 nearest F (at first 2.54 Å away) move about 0.35 Å outwards.", "In DD-RSH-CAM some of the charge is in a band at a charge of −1, so that state is left out.", "These further numbers aren't settled. A state at a charge of −1 isn't counted, since some of the charge is in a band. If it is counted, then by DD-RSH-CAM's own states, at −1 and −2, (−1/−2) lies 0.58 eV above the valence-band top. The energy of so spread a hole depends on the cell. At its one k-point, the perfect crystal's highest filled level lies 0.06 eV below the valence-band top, and the hole gains up to 0.27 eV by exchange with itself."], "on_the_method": {"known_error": "This sort of defect wasn't checked systematically, but donors' levels deeper than 0.1 eV were 0.4 eV from measured ones on average, and anion vacancies' 0.2 eV."}}, "run_times": {"this_property": ["Our DFT code, r²SCAN DFPT permittivity and Born charges with their ground state (8 atoms, 72 k-points, 200-point k-mesh for the density and further k-points of its own for the field's response): 97 s on 4 vCPUs (AMD EPYC).", "Our DFT code, RPA@r²SCAN dielectric matrix at one q-point with its ground state (8 atoms, 4 k-points, 786 empty bands, 150 eV screening cutoff): 21 s on 16 vCPUs (AMD EPYC).", "Our DFT code, DD-RSH-CAM single point (8 atoms, 75 k-points): 30 s on 16 vCPUs (AMD EPYC).", "Our DFT code, DD-RSH-CAM's screened stand-in single point with band energies (8 atoms, 75 k-points, bands at 3 k-points): 50 s on 16 vCPUs (AMD EPYC).", "Our DFT code, HSE06 single point with band energies (8 atoms, 75 k-points, bands at 3 k-points): 37 s on 16 vCPUs (AMD EPYC).", "Our DFT code, r²SCAN single point with band energies (8 atoms, 147 k-points, bands at 4 k-points): 7 s on 4 vCPUs (AMD EPYC).", "Our DFT code, r²SCAN DFPT Γ-point phonons, permittivity and Born charges with their ground state (8 atoms, 72 k-points, 200-point k-mesh for the density and further k-points of its own for the field's response): 53 s on 16 vCPUs (AMD EPYC).", "pydefect, finite-size charge corrections, 7 runs: 2 to 4 s each on 4 vCPUs, summing to 18 s.", "Its runs, timed or not, include those on the perfect crystal, and the semilocal search for the defect's structures."]}}